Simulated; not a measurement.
{"formula": "La2MgGaS5", "space_group": "Cmc2_1", "property": "electric field gradients and quadrupole couplings", "method": {"name": "r²SCAN", "program": "dft", "known_error": "In our tests on 74 crystals, 83 quadrupole couplings of various elements lay typically 10% from the measured ones, and within 25% four times in five, though small ones can be far off."}, "notes": ["The gradients are for atoms at rest. Vzz is the tensor's principal value of largest size. A coupling is the size of eQVzz/h, for the isotope's tabulated quadrupole moment Q (Stone, IAEA, INDC(NDS)-0833, 2021). A site's number counts its element's sites in the structure's order."], "caution": "Some of these results are doubtful; see the notes after them.", "values": {"sites": {"La1": {"Vzz_1e21_V_per_m2": 4.36, "asymmetry": 0.64, "isotope": "139La", "quadrupole_coupling_size_MHz": 21.7, "highest_NQR_line_MHz": 4.45}, "La2": {"Vzz_1e21_V_per_m2": -9.84, "asymmetry": 0.56, "isotope": "139La", "quadrupole_coupling_size_MHz": 49.0, "highest_NQR_line_MHz": 10.2}, "Mg": {"Vzz_1e21_V_per_m2": 0.42, "asymmetry": 0.7, "isotope": "25Mg", "quadrupole_coupling_size_MHz": 2.03, "highest_NQR_line_MHz": 0.563}, "Ga": {"Vzz_1e21_V_per_m2": 4.71, "asymmetry": 0.55, "Vzz_axis": "at 73° to its shortest bond (to S)", "isotope": "69Ga", "quadrupole_coupling_size_MHz": 19.5, "highest_NQR_line_MHz": 10.2}, "S1": {"Vzz_1e21_V_per_m2": 10.6, "asymmetry": 0.33, "isotope": "33S", "quadrupole_coupling_size_MHz": 17.7, "highest_NQR_line_MHz": 9.03}, "S2": {"Vzz_1e21_V_per_m2": 2.84, "asymmetry": 0.82, "isotope": "33S", "quadrupole_coupling_size_MHz": 4.77, "highest_NQR_line_MHz": 2.64}, "S3": {"Vzz_1e21_V_per_m2": 5.04, "asymmetry": 0.46, "isotope": "33S", "quadrupole_coupling_size_MHz": 8.46, "highest_NQR_line_MHz": 4.38}, "S4": {"Vzz_1e21_V_per_m2": 1.02, "asymmetry": 0.55, "isotope": "33S", "quadrupole_coupling_size_MHz": 1.7, "highest_NQR_line_MHz": 0.893}, "S5": {"Vzz_1e21_V_per_m2": 6.36, "asymmetry": 0.04, "isotope": "33S", "quadrupole_coupling_size_MHz": 10.7, "highest_NQR_line_MHz": 5.34}}}, "structure": {"cell": {"a": 3.963, "b": 16.922, "c": 11.741}, "sites": [["La", "4a", 0, 0.1187, 0], ["La", "4a", 0, 0.1341, 0.3648], ["Mg", "4a", 0, 0.2062, 0.6606], ["Ga", "4a", 0, 0.4431, 0.2323], ["S", "4a", 0, 0.0463, 0.6336], ["S", "4a", 0, 0.2909, 0.015], ["S", "4a", 0, 0.3155, 0.312], ["S", "4a", 0, 0.3541, 0.6792], ["S", "4a", 0, 0.4963, 0.905]], "relaxed_in": "r²SCAN", "starting_structure": "a calculated one from the Alexandria database"}, "ground_state": {"method": "r²SCAN", "program": "dft", "energy_above_hull_meV_per_atom": 107, "magnetic_order": "none"}, "notes_on_the_results": {"notes": ["By Löwdin's projections, Ga's p orbital along the axis of Vzz holds 0.56 electrons, and the two across it 0.61 each on average. These counts move charge from anions to cations, so they compare only between sites with like neighbours, and to about 0.03 electron. In our tests an imbalance of under 0.2 electron followed the gradient poorly.", "At La1, La2, Mg, S1, S2, S3, S4 and S5, a coarser mesh of k-points may change the gradient by up to a quarter, or by 0.04 × 10²¹ V/m² where it is small.", "Where the asymmetry is near 1, Vzz's sign and axis say little."]}, "run_times": {"this_property": ["r²SCAN single point with electric field gradients, 2 runs (18 atoms): 24 s (240 k-points) and 45 s (540 k-points) on 16 vCPUs (AMD EPYC).", "r²SCAN single point (18 atoms, 240 k-points): 30 s on 16 vCPUs (AMD EPYC).", "Together these used 26 vCPU-minutes."]}}